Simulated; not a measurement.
{"material": "amorphous SiO₂/largely crystalline HfO₂ with an oxide layer of Al", "family": "dipole layers between amorphous silica and largely crystalline hafnia", "design": {"dopant": "Al", "codopant": null, "share": 50}, "added_cations_1e14_per_cm2": {"Al": 7.26}, "method": "Learned potentials made this structure. NEP89 quenched the two films, and PET-MAD relaxed them, and then, with every mass set to 25 u, melted the middle of the stack at 5000 K, held it at 3200 K for 4.5 ps, cooled it to 1400 K in 9 ps and then to 100 K, and relaxed it. r²SCAN at 500 eV (PAW, Γ point, dipole correction) then relaxed it for up to 12 steps, towards 0.12 eV/Å. Atoms tagged 0 stayed where the potentials put them, and those tagged 2 moved as one body. The undoped stacks' and crystalline oxides' values were calculated beforehand in the DFT code, with the same PAW files. A threshold shift is the vacuum step of a blank, which is the same stack with a layer of HfO₂, less this stack's.", "check_against_measurements": "This method missed its check: for six elements, differences between mean shifts were 0.32 V off, where 0.25 was allowed and predicting no change gives 0.44. That supports a large change's direction, and not its size. The other quantities are unchecked. Measured with Al alone, in other stacks: +40 mV for each 10¹⁴/cm² (Suarez-Segovia et al., IEEE Electron Device Letters), and +0.12 V for 0.56 nm of its oxide (Zheng et al., IEEE Transactions on Electron Devices, 2022).", "limits": "There is no silicon channel, gate metal or fixed charge, and the layer was put at the interface by hand. The potentials have no explicit long-range electrostatics. PET-MAD's energies favour large dipoles more than r²SCAN's do, so it probably exaggerates differences between layers. The slab's free faces can set its gap. The melt's height is fixed by an assumed volume for each oxide, which the added thickness mostly repeats.", "note": "This is one small glass. Its step scatters from glass to glass by 0.6 to 1.2 V, depending on the layer, so only the mean of many is a prediction. A state's shares are as the DFT code divides it among the atoms, and another division would give other shares.", "zero_of_the_shifts": "The blank only adds HfO₂ to HfO₂, which should shift nothing, yet its vacuum step lies 0.26 ± 0.05 V from that of the stack with no layer, for an unknown cause. So the zero of these shifts is unsure by about that much, and those from the blank were mostly more negative than the measured ones.", "threshold_shift_of_all_cells_V": {"mean": 0.183, "standard_error": 0.08, "cells": 128, "mean_from_the_stack_with_no_layer": 0.448}, "r2SCAN": {"vacuum_step_hafnia_less_silica_eV": -0.758, "slab_gap_eV": 3.305, "highest_filled_state_shares": {"O": 0.96, "Si": 0.0, "Hf": 0.04, "Al": 0.0}, "lowest_empty_state_shares": {"O": 0.4, "Si": 0.0, "Hf": 0.57, "Al": 0.03}, "threshold_shift_V": -0.736, "largest_force_left_eV_per_angstrom": 0.102, "dopants": {"Al": {"effective_coordination_number": 4.29, "oxygen_bond_angstrom": 1.8, "share_of_its_oxygens_on_Si": 0.29, "share_of_its_oxygens_on_Hf": 0.58}}, "Si_O_Si_bridges": 44, "oxygens_on_one_Si": 8, "O_O_bonds": 0}, "HSE06_on_that_structure": {"vacuum_step_hafnia_less_silica_eV": -0.837, "slab_gap_eV": 4.377}, "structure_from_the_learned_potentials": {"cell_angstrom": [10.5, 10.5, 29.0], "elements": "O Si Si O O Si Si O O Si O O Si O O O O O Si O O O O O O O O O Si O O Si O O O Si Si O O O Si O O O Si O O Si O O Si Si Si O Si O O O O Si O O Si Si Si O Si Si O O O O Hf Hf O Hf Hf O O O Hf Hf O O O O O O O O O O Hf O O O Hf Hf Hf O O O O O O Hf O Hf O O O O O O O O O Hf Hf Hf O O O Hf O O O Hf O O Hf Hf Hf O O Hf O O Hf O O Hf O Hf O O Al Al O O O Al O Al O Al O O Al O O O Al Al", "tags": "10001011111010010011000010101010111011110000100001011100011010100010011012111211221212221212222112122111222112121122222121111112121121222211112211111111111111111111", "positions_angstrom": [[10.064, 0.043, 10.199], [2.773, 7.508, 6.335], [5.548, 6.995, 7.139], [3.584, 1.217, 8.08], [2.453, 1.57, 10.351], [3.217, 6.475, 8.845], [10.284, 5.086, 10.9], [2.614, 2.975, 12.538], [4.39, 10.301, 10.112], [4.414, 10.018, 11.712], [8.218, 2.526, 9.438], [2.497, 7.604, 7.934], [2.28, 1.516, 11.969], [8.548, 8.969, 6.177], [0.393, 4.509, 6.913], [10.18, 9.021, 12.608], [6.854, 7.806, 7.651], [10.115, 5.268, 9.276], [3.872, 1.236, 9.62], [3.722, 8.59, 11.787], [9.142, 8.653, 8.747], [6.147, 5.694, 6.377], [2.276, 0.732, 5.947], [8.913, 0.657, 7.714], [1.328, 4.649, 11.157], [10.33, 0.14, 5.569], [0.783, 0.954, 12.339], [8.212, 4.478, 7.62], [10.154, 10.424, 11.801], [4.796, 1.503, 5.797], [9.243, 3.901, 11.361], [2.027, 4.667, 6.867], [2.851, 6.728, 10.369], [8.594, 0.186, 12.443], [5.071, 2.225, 10.057], [0.05, 9.358, 9.167], [5.293, 3.817, 9.836], [3.448, 0.539, 12.532], [5.953, 10.246, 12.226], [1.746, 7.473, 12.728], [6.69, 4.342, 7.078], [7.545, 0.778, 5.453], [4.416, 7.71, 6.182], [2.776, 3.269, 6.457], [7.202, 0.576, 11.607], [5.593, 3.934, 8.22], [2.401, 5.958, 5.899], [9.656, 5.201, 7.729], [9.346, 6.672, 7.118], [7.217, 2.171, 11.84], [8.824, 0.057, 6.182], [2.828, 4.426, 11.761], [2.302, 7.932, 11.29], [1.178, 8.673, 10.269], [1.202, 10.078, 6.274], [2.55, 5.073, 8.355], [4.798, 6.534, 8.499], [9.887, 6.362, 11.778], [3.97, 4.408, 10.559], [6.364, 1.635, 6.21], [6.651, 4.333, 10.572], [6.475, 1.238, 7.793], [7.866, 3.283, 10.841], [3.366, 1.736, 6.564], [7.773, 1.135, 8.776], [0.888, 9.844, 7.865], [4.35, 0.021, 16.267], [8.456, 7.984, 7.442], [6.737, 3.186, 5.965], [3.345, 5.383, 12.928], [7.369, 0.182, 10.039], [1.851, 8.677, 5.681], [6.474, 5.936, 18.382], [4.57, 2.133, 23.121], [6.094, 4.776, 19.912], [10.067, 6.192, 18.605], [1.248, 0.378, 19.455], [2.819, 0.985, 23.545], [3.377, 9.513, 15.446], [6.659, 6.62, 15.94], [2.817, 10.051, 22.018], [6.322, 10.049, 22.016], [0.921, 4.91, 17.613], [4.57, 3.386, 21.539], [5.952, 7.907, 18.098], [6.322, 8.676, 23.486], [9.82, 8.675, 23.497], [8.081, 8.638, 21.534], [2.802, 9.721, 19.956], [2.817, 6.237, 23.546], [5.76, 2.232, 18.561], [4.57, 0.662, 21.73], [9.817, 4.795, 22.022], [8.069, 5.914, 21.726], [6.321, 0.984, 23.544], [4.771, 5.028, 17.848], [7.364, 2.449, 17.41], [4.569, 7.384, 23.118], [2.378, 8.647, 16.947], [1.061, 8.638, 21.534], [8.072, 3.388, 21.537], [0.2, 1.923, 18.671], [9.336, 6.025, 16.656], [8.771, 4.519, 14.663], [1.069, 0.665, 21.729], [2.816, 4.797, 22.024], [4.568, 5.911, 21.731], [1.288, 3.49, 19.363], [10.107, 4.71, 19.856], [6.321, 3.426, 23.492], [2.561, 1.934, 19.83], [8.072, 0.665, 21.726], [1.182, 10.331, 17.445], [8.321, 7.027, 19.111], [1.068, 3.386, 21.542], [2.815, 8.677, 23.486], [6.319, 6.236, 23.544], [8.072, 2.132, 23.119], [6.319, 4.798, 22.021], [8.117, 9.158, 19.145], [4.57, 8.636, 21.534], [0.733, 5.643, 14.271], [2.904, 3.336, 17.809], [10.468, 4.31, 15.612], [6.341, 9.81, 19.83], [4.02, 1.544, 15.943], [2.813, 4.8, 19.829], [8.071, 7.384, 23.117], [9.835, 9.946, 19.812], [9.815, 3.424, 23.496], [10.299, 1.227, 16.712], [4.455, 3.409, 19.371], [1.066, 7.385, 23.118], [3.251, 7.449, 18.344], [9.816, 6.232, 23.546], [9.82, 10.046, 22.019], [9.819, 0.981, 23.547], [1.067, 5.912, 21.73], [4.548, 8.871, 19.341], [9.337, 2.982, 16.777], [2.886, 4.491, 15.546], [2.937, 5.522, 17.394], [2.819, 3.426, 23.497], [1.068, 2.131, 23.124], [6.957, 1.836, 15.665], [1.117, 2.48, 15.706], [9.669, 7.769, 16.356], [9.05, 9.404, 13.977], [5.913, 9.998, 16.314], [8.308, 0.59, 17.586], [9.401, 0.218, 15.183], [6.701, 8.332, 16.246], [2.615, 6.916, 15.84], [2.85, 2.801, 16.102], [7.345, 4.511, 17.289], [7.819, 5.357, 15.8], [9.866, 7.914, 14.665], [3.893, 10.007, 17.782], [2.508, 5.849, 14.354], [0.469, 7.778, 17.573], [7.462, 9.185, 14.719], [8.318, 8.636, 17.084], [7.585, 0.206, 15.768], [0.112, 7.087, 13.18]]}, "structure_after_r2SCAN": {"cell_angstrom": [10.5, 10.5, 29.0], "elements": "O Si Si O O Si Si O O Si O O Si O O O O O Si O O O O O O O O O Si O O Si O O O Si Si O O O Si O O O Si O O Si O O Si Si Si O Si O O O O Si O O Si Si Si O Si Si O O O O Hf Hf O Hf Hf O O O Hf Hf O O O O O O O O O O Hf O O O Hf Hf Hf O O O O O O Hf O Hf O O O O O O O O O Hf Hf Hf O O O Hf O O O Hf O O Hf Hf Hf O O Hf O O Hf O O Hf O Hf O O Al Al O O O Al O Al O Al O O Al O O O Al Al", "tags": "10001011111010010011000010101010111011110000100001011100011010100010011012111211221212221212222112122111222112121122222121111112121121222211112211111111111111111111", "positions_angstrom": [[10.062, 0.064, 10.167], [2.773, 7.508, 6.335], [5.548, 6.995, 7.139], [3.584, 1.217, 8.08], [2.394, 1.632, 10.322], [3.217, 6.475, 8.845], [10.244, 5.113, 10.887], [2.569, 3.02, 12.512], [4.265, 10.298, 10.119], [4.311, 10.042, 11.72], [8.22, 2.52, 9.448], [2.497, 7.604, 7.934], [2.198, 1.575, 11.938], [8.548, 8.969, 6.177], [0.393, 4.509, 6.913], [10.184, 9.079, 12.577], [6.854, 7.806, 7.651], [10.115, 5.268, 9.276], [3.817, 1.254, 9.624], [3.638, 8.61, 11.849], [9.142, 8.653, 8.747], [6.147, 5.694, 6.377], [2.276, 0.732, 5.947], [8.913, 0.657, 7.714], [1.291, 4.707, 11.157], [10.33, 0.14, 5.569], [0.688, 1.057, 12.3], [8.212, 4.478, 7.62], [10.106, 10.472, 11.771], [4.796, 1.503, 5.797], [9.227, 3.914, 11.36], [2.027, 4.667, 6.867], [2.862, 6.747, 10.367], [8.509, 0.142, 12.353], [5.038, 2.218, 10.068], [0.05, 9.358, 9.167], [5.276, 3.81, 9.83], [3.333, 0.569, 12.508], [5.849, 10.315, 12.193], [1.654, 7.412, 12.703], [6.69, 4.342, 7.078], [7.545, 0.778, 5.453], [4.416, 7.71, 6.182], [2.776, 3.269, 6.457], [7.116, 0.598, 11.569], [5.593, 3.934, 8.22], [2.401, 5.958, 5.899], [9.656, 5.201, 7.729], [9.346, 6.672, 7.118], [7.196, 2.185, 11.832], [8.824, 0.057, 6.182], [2.803, 4.458, 11.723], [2.261, 7.919, 11.294], [1.157, 8.663, 10.264], [1.202, 10.078, 6.274], [2.55, 5.073, 8.355], [4.798, 6.534, 8.499], [9.787, 6.431, 11.658], [3.944, 4.412, 10.522], [6.364, 1.635, 6.21], [6.635, 4.333, 10.56], [6.475, 1.238, 7.793], [7.853, 3.293, 10.839], [3.366, 1.736, 6.564], [7.773, 1.135, 8.776], [0.888, 9.844, 7.865], [4.046, 0.016, 16.006], [8.456, 7.984, 7.442], [6.737, 3.186, 5.965], [3.316, 5.432, 12.865], [7.312, 0.184, 10.014], [1.851, 8.677, 5.681], [6.197, 5.91, 18.081], [4.259, 2.102, 22.85], [5.822, 4.764, 19.635], [9.791, 6.209, 18.408], [0.938, 0.372, 19.224], [2.508, 0.953, 23.274], [3.026, 9.541, 15.207], [6.389, 6.595, 15.664], [2.506, 10.019, 21.746], [6.011, 10.018, 21.745], [0.624, 4.925, 17.391], [4.258, 3.354, 21.268], [5.602, 7.856, 17.808], [6.011, 8.645, 23.215], [9.509, 8.644, 23.226], [7.77, 8.606, 21.263], [2.496, 9.715, 19.682], [2.506, 6.206, 23.275], [5.441, 2.21, 18.286], [4.259, 0.63, 21.459], [9.506, 4.764, 21.751], [7.758, 5.882, 21.455], [6.01, 0.953, 23.273], [4.468, 5.025, 17.613], [7.068, 2.42, 17.157], [4.258, 7.352, 22.847], [2.07, 8.66, 16.738], [0.75, 8.606, 21.263], [7.761, 3.356, 21.266], [-0.129, 1.912, 18.462], [9.008, 5.984, 16.47], [8.54, 4.523, 14.408], [0.758, 0.633, 21.458], [2.505, 4.765, 21.753], [4.257, 5.88, 21.46], [0.982, 3.47, 19.109], [9.782, 4.683, 19.594], [6.01, 3.394, 23.221], [2.25, 1.924, 19.584], [7.76, 0.633, 21.454], [0.894, 10.351, 17.218], [8.03, 7.031, 18.844], [0.757, 3.355, 21.271], [2.504, 8.645, 23.214], [6.008, 6.204, 23.273], [7.76, 2.1, 22.848], [6.008, 4.766, 21.75], [7.807, 9.173, 18.885], [4.259, 8.605, 21.263], [0.528, 5.656, 14.116], [2.604, 3.32, 17.57], [10.198, 4.31, 15.417], [6.026, 9.774, 19.566], [3.738, 1.548, 15.699], [2.502, 4.793, 19.568], [7.76, 7.352, 22.846], [9.531, 9.918, 19.559], [9.504, 3.392, 23.224], [10.026, 1.243, 16.498], [4.171, 3.403, 19.104], [0.755, 7.353, 22.847], [2.904, 7.444, 18.158], [9.505, 6.2, 23.275], [9.509, 10.014, 21.748], [9.508, 0.949, 23.276], [0.756, 5.881, 21.459], [4.232, 8.831, 19.089], [9.046, 2.987, 16.556], [2.621, 4.514, 15.347], [2.642, 5.533, 17.203], [2.508, 3.395, 23.226], [0.757, 2.099, 22.853], [6.712, 1.78, 15.417], [0.84, 2.481, 15.484], [9.317, 7.73, 16.162], [8.843, 9.384, 13.811], [5.596, 9.956, 16.003], [8.005, 0.564, 17.386], [9.153, 0.17, 15.028], [6.374, 8.298, 15.964], [2.39, 6.948, 15.66], [2.578, 2.818, 15.859], [6.968, 4.453, 16.953], [7.523, 5.314, 15.516], [9.566, 7.856, 14.485], [3.622, 9.985, 17.525], [2.305, 5.915, 14.179], [0.156, 7.786, 17.321], [7.22, 9.16, 14.468], [7.969, 8.637, 16.829], [7.322, 0.144, 15.57], [-0.032, 7.119, 13.091]]}, "run_times": ["melt and quench of 2 cells with the learned potential PET-MAD, 64 runs (164 atoms): 2,243 to 5,578 s each on 4 vCPUs (AMD EPYC, Intel Xeon).", "r²SCAN relaxation, 128 runs (164 atoms): 92 to 671 s each on 16 vCPUs (AMD EPYC, Intel Xeon).", "HSE06 single point, 4 runs (164 atoms): 344 to 856 s each on 16 vCPUs (AMD EPYC, Intel Xeon)."]}